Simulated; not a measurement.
{"formula": "KGeF3", "space_group": "P2_1/m", "property": "electric field gradients and quadrupole couplings", "method": {"name": "r²SCAN+rVV10", "program": "dft", "known_error": "In our tests on 74 crystals, 83 quadrupole couplings of various elements lay typically 10% from the measured ones, and within 25% four times in five, though small ones can be far off."}, "notes": ["The gradients are for atoms at rest. Vzz is the tensor's principal value of largest size. A coupling is the size of eQVzz/h, for the isotope's tabulated quadrupole moment Q (Stone, IAEA, INDC(NDS)-0833, 2021). A site's number counts its element's sites in the structure's order.", "The remaining notes are on the crystal's structure and ground state.", "The gap of a halide in r²SCAN+rVV10 is typically 25 to 35% too narrow, by our tests."], "structure": {"cell": {"a": 4.563, "b": 5.505, "c": 7.067, "beta": 98.66}, "sites": [["K", "2e", 0.1986, 0.25, 0.3382], ["Ge", "2e", 0.3965, 0.25, 0.859], ["F", "2e", 0.7786, 0.25, 0.8032], ["F", "4f", 0.2956, 0.0136, 0.6773]], "relaxed_in": "r²SCAN+rVV10", "starting_structure": "a calculated one, made by putting other elements into a structure from the Materials Project or the Crystallography Open Database and relaxing it with the learned potential PET-OMat"}, "values": {"sites": {"K": {"Vzz_1e21_V_per_m2": 1.43, "asymmetry": 0.59, "Vzz_axis": "at 87° to its shortest bond (to F)", "isotope": "39K", "quadrupole_coupling_size_MHz": 2.08, "highest_NQR_line_MHz": 1.1}, "Ge": {"Vzz_1e21_V_per_m2": -19.7, "asymmetry": 0.03, "isotope": "73Ge", "quadrupole_coupling_size_MHz": 93.5, "highest_NQR_line_MHz": 15.6}, "F1": {"Vzz_1e21_V_per_m2": 9.84, "asymmetry": 0.18}, "F2": {"Vzz_1e21_V_per_m2": 10.2, "asymmetry": 0.05}}}, "ground_state": {"method": "r²SCAN+rVV10", "program": "dft", "energy_above_hull_meV_per_atom": 85, "magnetic_order": "none"}, "run_times": {"this_property": ["r²SCAN+rVV10 single point with electric field gradients (10 atoms, 224 k-points): 9 s on 16 vCPUs (Intel Xeon)."]}}